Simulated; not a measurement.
{"formula": "Hg2SnSiP4", "space_group": "I-4", "property": "phonon spectrum", "method": {"name": "harmonic phonons by finite displacements in r²SCAN", "program": "The DFT code for the forces and phonopy 4.13 for the interpolation, with our own scripts for the force constants and sums", "known_error": "In our tests of r²SCAN on insulators without moments, the highest optical frequency at Γ, without any longitudinal shift, was typically 1.3% from the measured one (91 crystals) and the entropy at 298 K 1.2% (62), with nine in ten within about 6 and 4%, but one soft polar mode was 30% too low."}, "notes": ["The force constants are from frozen waves at 4 distinct wavevectors, on a superlattice that is at least 11 Å across.", "The LO–TO splitting is from Born charges and ε∞ found by perturbation theory with r²SCAN.", "The optical frequencies at Γ are without the shift of the longitudinal modes.", "The sums over the modes are given whether or not the crystal survives to each temperature, and leave out anharmonicity and thermal expansion.", "An instability between the calculated wavevectors could be missed, as could a weak one to a uniform strain.", "The Debye temperature is that of a Debye spectrum with the same mean frequency, and can lie far from the usual one, which rests on the sound waves.", "The dispersion's lines are in the reciprocal axes of the conventional cell, and run from Γ up to the wave that doubles the primitive cell. A point with * is interpolated, which is least sure for the lowest branches, and can make a real mode imaginary. At ζ = 0 the longitudinal modes have their shift for that direction.", "Wavevectors q are in the reciprocal axes of the conventional cell.", "The values leave out spin–orbit coupling."], "caution": "The crystal's structure or ground state is in some doubt; see the notes after the results.", "values": {"has_imaginary_modes": false, "highest_frequency_cm-1": 466, "optical_frequencies_at_gamma_cm-1": [40, 40, 55, 60, 90, 90, 177, 177, 216, 274, 274, 279, 291, 302, 324, 324, 349, 356, 449, 449, 450], "highest_longitudinal_frequency_at_gamma_cm-1": 463, "frequencies_at_zone_boundary_cm-1": {"q = (0, 0, 1)": [32, 32, 45, 47, 48, 48, 91, 91, 118, 195, 195, 196, 264, 264, 273, 286, 324, 328, 328, 331, 369, 458, 458, 461], "q = (1/2, 1/2, 0)": [33, 35, 42, 45, 48, 57, 93, 94, 117, 178, 202, 216, 261, 268, 271, 284, 305, 325, 336, 345, 371, 450, 455, 462], "q = (1/2, 0, 1/2)": [36, 40, 42, 55, 56, 67, 89, 98, 113, 185, 194, 210, 251, 267, 283, 288, 302, 325, 338, 345, 362, 440, 460, 462]}, "dispersion_cm-1": {"(ζ, 0, 0)": {"ζ = 0": [0, 0, 0, 40, 40, 55, 60, 90, 94, 177, 187, 216, 274, 276, 279, 291, 302, 324, 332, 349, 356, 449, 450, 463], "ζ = 1/4*": [27, 32, 41, 44, 55, 55, 71, 94, 96, 182, 186, 216, 260, 272, 287, 289, 301, 324, 335, 347, 358, 444, 454, 463], "ζ = 1/2*": [33, 41, 45, 48, 59, 70, 88, 99, 110, 185, 193, 212, 250, 269, 282, 288, 303, 324, 339, 344, 361, 440, 460, 463], "ζ = 3/4*": [35, 38, 45, 48, 54, 58, 91, 97, 116, 188, 196, 204, 254, 266, 281, 285, 312, 324, 334, 341, 366, 448, 460, 463], "ζ = 1": [32, 32, 45, 47, 48, 48, 91, 91, 118, 195, 195, 196, 264, 264, 273, 286, 324, 328, 328, 331, 369, 458, 458, 461]}, "(ζ, ζ, 0)": {"ζ = 0": [0, 0, 0, 40, 40, 55, 60, 90, 94, 177, 187, 216, 274, 276, 279, 291, 302, 324, 332, 349, 356, 449, 450, 463], "ζ = 1/8*": [23, 25, 36, 42, 44, 55, 66, 91, 96, 180, 185, 216, 265, 274, 286, 290, 301, 323, 334, 348, 357, 448, 451, 463], "ζ = 1/4*": [35, 37, 38, 45, 56, 63, 81, 92, 104, 181, 189, 216, 256, 271, 283, 290, 301, 322, 340, 345, 360, 446, 455, 461], "ζ = 3/8*": [34, 36, 43, 47, 52, 60, 91, 94, 114, 179, 197, 216, 257, 268, 276, 286, 304, 323, 339, 344, 367, 449, 456, 460], "ζ = 1/2": [33, 35, 42, 45, 48, 57, 93, 94, 117, 178, 202, 216, 261, 268, 271, 284, 305, 325, 336, 345, 371, 450, 455, 462]}, "(0, 0, ζ)": {"ζ = 0": [0, 0, 0, 40, 40, 55, 63, 90, 90, 177, 177, 227, 274, 274, 286, 291, 302, 324, 324, 349, 356, 449, 449, 463], "ζ = 1/4*": [14, 14, 29, 40, 40, 54, 67, 90, 90, 180, 180, 224, 273, 273, 283, 292, 304, 325, 325, 346, 359, 450, 450, 463], "ζ = 1/2*": [26, 26, 42, 42, 43, 51, 85, 90, 90, 186, 186, 214, 270, 270, 278, 290, 310, 326, 326, 342, 364, 453, 453, 462], "ζ = 3/4*": [32, 32, 46, 46, 46, 48, 90, 90, 107, 192, 192, 202, 266, 266, 274, 287, 318, 328, 328, 336, 368, 457, 457, 461], "ζ = 1": [32, 32, 45, 47, 48, 48, 91, 91, 118, 195, 195, 196, 264, 264, 273, 286, 324, 328, 328, 331, 369, 458, 458, 461]}}, "density_of_states": {"bin_width_cm-1": 25, "percent_of_modes": [0, 16, 9, 9, 4, 0, 0, 8, 4, 0, 8, 8, 7, 10, 4, 0, 0, 3, 9]}, "mean_frequency_cm-1": 220, "mean_frequency_by_element_cm-1": {"Hg": 61, "Sn": 134, "Si": 340, "P": 291}, "debye_temperature_of_the_mean_frequency_K": 422, "widest_gap_cm-1": 69, "branch_groups": [{"branches": 9, "range_cm-1": [0, 119], "kinetic_energy_percent": {"Hg": 63, "Sn": 26}}, {"branches": 3, "range_cm-1": [177, 227], "kinetic_energy_percent": {"P": 53, "Si": 31}}, {"branches": 4, "range_cm-1": [248, 292], "kinetic_energy_percent": {"P": 92}}, {"branches": 4, "range_cm-1": [299, 349], "kinetic_energy_percent": {"P": 90}}, {"branches": 1, "range_cm-1": [356, 371], "kinetic_energy_percent": {"P": 95}}, {"branches": 3, "range_cm-1": [440, 466], "kinetic_energy_percent": {"Si": 57, "P": 43}}], "zero_point_energy_meV_per_atom": 40.9, "vibrational_free_energy_meV_per_atom": {"50 K": 40, "100 K": 35, "200 K": 15, "298 K": -14, "600 K": -144, "1000 K": -375}, "vibrational_entropy_J_per_K_mol_atoms": {"50 K": 6.1, "100 K": 13.0, "200 K": 24.2, "298 K": 32.6, "600 K": 48.9, "1000 K": 61.4}, "isochoric_heat_capacity_J_per_K_mol_atoms": {"50 K": 7.6, "100 K": 12.8, "200 K": 19.5, "298 K": 22.1, "600 K": 24.2, "1000 K": 24.7}, "isochoric_specific_heat_at_298_K_J_per_g_K": 0.263, "mean_on_site_force_constant_N_per_m": {"Hg": 73, "Sn": 181, "Si": 222, "P": 171}, "rms_displacement_along_one_axis_at_298_K_Å": {"Hg": 0.134, "Sn": 0.092, "Si": 0.086, "P": 0.095}, "rms_displacement_along_one_axis_at_0_K_Å": {"Hg": 0.042, "Sn": 0.038, "Si": 0.049, "P": 0.049}, "rms_displacement_by_axis_at_298_K_Å": {"Hg": {"c": 0.137, "perpendicular to c": 0.133}, "Sn": {"c": 0.091, "perpendicular to c": 0.093}, "Si": {"c": 0.086, "perpendicular to c": 0.087}, "P": {"c": 0.098, "perpendicular to c": 0.094}}}, "structure": {"cell": {"a": 5.782, "c": 11.119}, "sites": [["Hg", "2a", 0, 0, 0], ["Hg", "2c", 0, 0.5, 0.25], ["Sn", "2b", 0, 0, 0.5], ["Si", "2d", 0, 0.5, 0.75], ["P", "8g", 0.225, 0.2711, 0.6338]], "relaxed_in": "r²SCAN", "starting_structure": "a calculated one from the Open Quantum Materials Database"}, "ground_state": {"method": "r²SCAN", "program": "dft", "energy_above_hull_meV_per_atom": 16, "magnetic_order": "none"}, "notes_on_the_results": {"notes": ["The zone's boundary is listed only where a wave doubles the cell. The softest mode there has 93% of its kinetic energy on Hg, and moves the atoms mostly perpendicular to c. Hg moves furthest.", "The remaining notes are on the crystal's structure and ground state.", "Without spin–orbit coupling, a narrow gap in r²SCAN of a compound of Sb, Te, Hg or Tl can be too wide as well as too narrow."]}, "run_times": {"this_property": ["r²SCAN single point (8 atoms, 288 k-points): 21 s on 4 vCPUs (AMD EPYC).", "r²SCAN single point, 58 runs: from 9 s (8 atoms, 288 k-points) to 65 s (16 atoms, 144 k-points) on 16 vCPUs, summing to 22 min.", "r²SCAN DFPT permittivity and Born charges with their ground state (8 atoms, 200 k-points, further k-points of its own for the field's response): 11 min on 4 vCPUs (AMD EPYC 7R43).", "phonopy, phonon spectrum and thermal properties from given force constants (8 atoms): 2 s on 4 vCPUs (AMD EPYC).", "phonopy, phonon density of states from given force constants (8 atoms): 2 s on 4 vCPUs (AMD EPYC).", "phonopy, phonon dispersion from given force constants (8 atoms): 1 s on 4 vCPUs (AMD EPYC).", "Together these used 6.6 vCPU-hours."]}}